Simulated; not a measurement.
{"formula": "Eu2H3I", "space_group": "P-3m1", "property": "magnetic ground state among collinear orders", "method": {"name": "r²SCAN", "program": "dft", "known_error": "On compounds whose moments are Eu's in our tests, it told rightly whether a magnet has a net moment or is an antiferromagnet in 40 of 65, gave a net moment to 25 of the 51 antiferromagnets, and gave moments to all 6 that have no magnetic order. Its competing phases and elements may have used any of our builds. Put on one zero, their energies agreed within 0.13 meV per atom in nine of ten, but about one magnetic run in fifty ended in another state."}, "notes": ["The moments are spins alone, and a site's is that within a sphere whose radius is about 0.4 of its atom's shortest bond.", "The values with spin–orbit coupling rest on a further run, with no atom moved and the spins started along c. All the others leave it out.", "r²SCAN can make the volume of a compound of divalent Eu 5% too small.", "r²SCAN puts europium's filled 4f states too high, so the real gap may be much wider than r²SCAN's."], "caution": "Some of these results are doubtful; see the notes after them.", "structure": {"cell": {"a": 4.133, "c": 7.502}, "sites": [["Eu", "2d", "1/3", "2/3", 0.1777], ["H", "1a", 0, 0, 0], ["H", "2d", "1/3", "2/3", 0.8593], ["I", "1b", 0, 0, 0.5]], "relaxed_in": "r²SCAN", "starting_structure": "a calculated one, made by putting other elements into a structure from the Materials Project or the Crystallography Open Database and relaxing it with the learned potential PET-OMat"}, "values": {"magnetic_order": "ferromagnetic", "kind_of_order_is_decided_in_this_method": false, "net_moment_μB_per_formula_unit": 14.0, "magnetisation_T": 1.47, "site_moments_μB": {"Eu": 6.67}, "with_spin_orbit": {"sizes_of_spin_moments_μB": {"Eu": 6.64}, "net_spin_moment_μB_per_formula_unit": 13.96}, "without_it_on_the_same_k_points": {"sizes_of_spin_moments_μB": {"Eu": 6.67}, "net_spin_moment_μB_per_formula_unit": 14.0}, "list_of_orders": [{"order": "parallel spins", "energy_meV_per_magnetic_atom": 0}, {"order": "spins opposed in none of the Eu–Eu pairs at 3.58 Å, all at 5.39 Å and all at 6.79 Å", "energy_meV_per_magnetic_atom": 0.9}, {"order": "spins opposed in 1/6 of the Eu–Eu pairs at 3.58 Å, 1/3 at 5.39 Å and 1/3 at 6.79 Å", "energy_meV_per_magnetic_atom": 6.9}, {"order": "spins opposed in 1/3 of the Eu–Eu pairs at 3.58 Å, 1/3 at 5.39 Å and all at 6.79 Å", "energy_meV_per_magnetic_atom": 12.3}]}, "ground_state": {"method": "r²SCAN", "program": "dft", "energy_above_hull_meV_per_atom": 1}, "notes_on_the_results": {"notes": ["By their coarse meshes of k-points, the list's energies can be several meV off.", "The magnetic order is undecided, since the lowest states are too close to rank with confidence. One of them has opposed spins and no net moment, and the values are for another. The pairs that I bridges at over 140° are Eu–I–Eu at 6.79 Å (180°).", "This is the lowest state found from nine collinear starts. The list's distances and energies, per Eu, are from rougher runs with fewer k-points, on the structure relaxed from parallel spins. With the full k-points, and relaxed only where that promised a gain, the best other state lies 0.9 meV per Eu higher. The gap depends on the order: in r²SCAN and on the same k-points, another state, with opposed spins and no net moment, has a gap that is 0.24 eV wider. The list leaves out further states, from +13.6 up."]}}